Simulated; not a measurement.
{"formula": "Cd2TeSe", "space_group": "I-42d", "property": "point defect", "of": {"defect": "interstitial H"}, "method": {"name": "HSE06 supercell at one k-point, with the atoms held where r²SCAN+rVV10 left them after a search in PBEsol, and corrected for its size", "program": "VASP 6.6.1, with our DFT code for the band gap and the permittivities, and pydefect 0.10.1 for the correction", "known_error": "Hydrogen's levels were 0.09 eV from measured ones on average in eight semiconductors."}, "notes": ["Charges from +1 to −1 were calculated, in a supercell of 48 atoms whose images lie 11.8 Å apart. There, at one mean-value k-point, away from Γ, VASP relaxed ten defect structures with PBEsol, and then, with r²SCAN+rVV10, the best at each charge that the defect held. A relaxation stops, often at its first step in the second functional, once it is predicted to gain under 4 meV more in the first or 8 meV in the second, and that gain is counted. One that runs out of steps may have up to 50 meV left. The size correction (after Kumagai and Oba) uses a static permittivity of 10.3.", "Only its likeliest places were calculated, so a lower one may have been missed. Only the nearest neighbours are listed, so longer bonds may be left out.", "The remaining notes are on the crystal's structure and ground state.", "Without spin–orbit coupling, a narrow gap in r²SCAN+rVV10 of a compound of Sb, Te, Hg or Tl can be too wide as well as too narrow.", "With spin–orbit coupling a gap in r²SCAN+rVV10 is usually too narrow, so it needn't be nearer the real one than the gap without."], "caution": "Some of these results are doubtful; see the notes after them.", "structure": {"cell": {"a": 6.308, "c": 12.609}, "sites": [["Cd", "8d", 0.2721, 0.25, 0.125], ["Te", "4a", 0, 0, 0], ["Se", "4b", 0, 0, 0.5]], "relaxed_in": "r²SCAN+rVV10", "starting_structure": "a calculated one from the Alexandria database"}, "values": {"host_band_gap_eV": 1.47, "stable_charges": [1, -1], "further_charges_may_be_stable": true, "transition_levels": [{"charges": "+1/-1", "above_valence_band_eV": 1.45, "below_conduction_band_eV": 0.02}]}, "ground_state": {"method": "r²SCAN+rVV10", "program": "our DFT code", "energy_above_hull_meV_per_atom": 7, "magnetic_order": "none"}, "notes_on_the_results": {"notes": ["VASP then ran HSE06 on three of the defect's structures and on the perfect cell, with the atoms held. Those are the states that were stable in r²SCAN or might become so, and the hybrid hasn't tested any other charge. The valence-band top is the perfect cell's highest level, moved by r²SCAN's step from its k-point to the true top, and the gap of 1.5 eV is HSE06's by our DFT code. These values leave out spin–orbit coupling, which narrows the ground state's gap by 0.19 eV.", "As the Fermi level rises through the gap, the defect's charge goes from +1 to −1. (+1/−1) lies 1.45 eV above the valence-band top and 0.02 eV below the conduction-band bottom. It takes more than one electron at once, but there the charge 0 lies 0.01 eV higher by a hydrogen-like estimate, so near that a negative U isn't shown.", "Counting from the valence-band top, the study from r²SCAN+rVV10's energies, in the same gap, has (+1/−1) at 1.25 eV.", "At a charge of +1, it has 1 Se at 1.49 Å, and one Cd atom has moved 0.8 Å away from it. At a charge of −1, it has 2 Cd at 1.94 Å.", "The level (+1/−1) lies so near the conduction-band bottom that the charge −1 may not be stable."]}, "run_times": {"this_property": ["Our DFT code, r²SCAN single point, 2 runs (8 atoms): 8 s (36 k-points) and 12 s (147 k-points) on 4 vCPUs (AMD EPYC).", "Our DFT code, r²SCAN single point with band energies, 3 runs (8 atoms): from 8 s (75 k-points, bands at 4 k-points) to 13 s (36 k-points, bands at 39 k-points) on 4 vCPUs (AMD EPYC), summing to 30 s.", "Our DFT code, HSE06 single point (8 atoms, 75 k-points): 37 s on 16 vCPUs (AMD EPYC).", "Our DFT code, r²SCAN DFPT Γ-point phonons, permittivity and Born charges with their ground state (8 atoms, 5×5×5 k-mesh, 7×7×7 k-mesh for the density and further k-points of its own for the field's response): 2.1 min on 16 vCPUs (AMD EPYC).", "pydefect, finite-size charge corrections, 16 runs: 2 to 4 s each on 4 vCPUs, summing to 37 s.", "Its runs, timed or not, include those on the perfect crystal, and the semilocal search for the defect's structures."]}}